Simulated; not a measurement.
{"formula": "K2MgSiTe4", "space_group": "I-42m", "property": "orbital make-up of the electronic states", "method": {"name": "r²SCAN+rVV10, with Löwdin's projections of the states", "program": "our DFT code", "known_error": "In our tests on 61 crystals, our DFT code and VASP agreed within 0.05 eV on a centre and 1 point on a share nine times in ten, but another choice of orbitals often changes a share by 10 to 60% of itself, and typically moves a centre by 0.1 eV, or by 0.3 for an early metal's d and 0.7 for a metal's p."}, "notes": ["Our DFT code projects the states on free atoms' orbitals, made orthogonal by Löwdin's method, and our own script averages over energy, so counts and shares are approximate.", "A shell's centre is the mean energy of the middle 80% of its filled states, over all its element's atoms, and its marks are the means around their 10% and 90% points. Its count includes its share of the bonds, so a formally empty shell has one too.", "Energies are from the valence-band top, and states are counted down to −17 eV. A shell may have gaps between its marks, so its centre is a mean and needn't be a level. Weight in a distant band can pull a mark far out, and the centre too.", "The shares of the highest filled and the lowest empty state are means over any states that are degenerate with them. Those within 0.3 eV can differ, since a flatter band nearby can outweigh that state.", "These states are calculated without spin–orbit coupling, which would split Te 5p.", "The remaining notes are on the crystal's structure and ground state.", "The gap in r²SCAN+rVV10 is typically 20 to 30% too narrow, by our tests.", "With spin–orbit coupling a gap in r²SCAN+rVV10 is usually too narrow, so it needn't be nearer the real one than the gap without."], "caution": "Some of these results are doubtful; see the notes after them.", "values": {"filled_shells": {"K 3p": {"electrons_per_atom": 6.0, "centre_eV": -13.74, "lower_mark_eV": -14.0, "upper_mark_eV": -13.6}, "Si 3p": {"electrons_per_atom": 2.5, "centre_eV": null, "lower_mark_eV": null, "upper_mark_eV": -2.0}, "Te 5s": {"electrons_per_atom": 1.8, "centre_eV": -10.17, "lower_mark_eV": -11.5, "upper_mark_eV": -6.5}, "Te 5p": {"electrons_per_atom": 4.8, "centre_eV": -1.56, "lower_mark_eV": -3.8, "upper_mark_eV": -0.4}}, "shares_within_0.3_eV_of_the_valence_band_top_percent": {"Te 5p": 96, "Si 3p": 1, "the rest": 3}, "shares_within_0.3_eV_of_the_conduction_band_bottom_percent": {"Te 5p": 49, "Si 3p": 1, "the rest": 50}, "shares_of_the_highest_filled_state_percent": {"Te 5p": 99, "the rest": 1}, "shares_of_the_lowest_empty_state_percent": {"Te 5p": 47, "the rest": 53}}, "structure": {"cell": {"a": 8.534, "c": 7.084}, "sites": [["K", "4c", 0, 0.5, 0], ["Mg", "2a", 0, 0, 0], ["Si", "2b", 0, 0, 0.5], ["Te", "8i", 0.1661, 0.1661, 0.2793]], "relaxed_in": "r²SCAN+rVV10", "starting_structure": "a calculated one from the Alexandria database"}, "ground_state": {"method": "r²SCAN+rVV10", "program": "our DFT code", "energy_above_hull_meV_per_atom": 0, "magnetic_order": "none"}, "notes_on_the_results": {"notes": ["Part of Si 3p lies far down, among the s bands, which pull its lower mark down to −10.3 eV, and can pull its centre too, which comes out at −4.48 eV, so neither is given as a value.", "The highest energy at which K 3p holds most of the states is −13.55 eV, and the next band begins 1.70 eV above that.", "The rest of the states lies in shells that aren't named, such as most elements' outer s, or in no orbital, as between the atoms. At the conduction-band bottom it is so large that the named shells are a poor description. Most metals' empty p shells aren't projected on, so their neighbours' counts and shares take in part of that weight."]}, "run_times": {"this_property": ["Our DFT code, r²SCAN+rVV10 single point with density of states (8 atoms, 5×5×5 k-mesh, 10×10×10 k-mesh for the density of states): 25 s on 16 vCPUs (Intel Xeon)."]}}